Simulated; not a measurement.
{"formula": "FrGdO2", "space_group": "P6_3/mmc", "property": "relaxed structure and formation energy", "method": {"name": "r²SCAN", "program": "dft", "known_error": "On oxides and halides in our tests, it missed measured formation enthalpies by 0.07 eV per atom and volumes by 1% on average."}, "notes": ["DFT took every step of the relaxation. No distortion of lower symmetry was looked for, except any that an order of spins or orbitals brings, so the crystal may be unstable against one.", "The values with spin–orbit coupling rest on a further run, with no atom moved and the spins started along c. All the others leave it out.", "The hull is built from a list of measured and predicted phases of these elements, in the same method. Most of those were relaxed by a learned potential and then loosely by DFT, which in a few left the potential's cell as it was.", "Nearly all the compounds of Fr from which the hull is built are copies of like elements' compounds, so a missing competing phase is likelier than usual.", "Francium has no stable isotope, so this crystal is radioactive.", "Its gap is called direct or indirect in the zone of the magnetic cell, which is twice as large as the crystal's primitive cell and folds its bands.", "The gap in r²SCAN is typically 20 to 30% too narrow, by our tests.", "r²SCAN can choose the wrong magnetic order, or give one to a crystal that really has none."], "caution": "Some of these results are doubtful; see the notes after them.", "values": {"formation_energy_eV_per_atom": -2.717, "energy_above_hull_meV_per_atom": 6, "band_gap_eV": 3.12, "gap_is_direct": true, "least_direct_gap_eV": 3.12, "density_g_per_cm3": 8.62, "volume_Å3_per_atom": 19.85, "magnetic_order": "antiferromagnetic", "kind_of_order_is_decided_in_this_method": true, "net_moment_μB_per_formula_unit": 0.0, "formation_energy_with_spin_orbit_eV_per_atom": -2.722, "band_gap_with_spin_orbit_eV": 3.08, "dimensions_of_bonding": 3, "is_polar": false, "nearest_neighbours_Å": {"Gd–O": 2.38, "Fr–O": 3.15}, "neighbours": {"Fr": "6 O at 3.15 Å [distorted FrO₆ trigonal prism]", "Gd": "6 O at 2.38 Å [GdO₆ octahedron, angles 81 to 99°]", "O": "3 Gd at 2.38 Å and 3 Fr at 3.15 Å"}, "shortest_distances_of_other_pairs_Å": {"Fr–Fr": 3.63, "Gd–Gd": 3.63}, "lowest_mixture_of_other_formulas": [{"formula": "Gd2O3", "space_group": "Ia-3", "share_of_atoms": 0.625, "formation_energy_eV_per_atom": -3.722, "structure_is_from": "the Materials Project"}, {"formula": "Fr2O", "space_group": "R-3m", "share_of_atoms": 0.375, "formation_energy_eV_per_atom": -1.058, "structure_is_by_analogy": true}], "energy_above_that_mixture_meV_per_atom": 6}, "structure": {"cell": {"a": 3.627, "c": 13.942}, "sites": [["Fr", "2c", "1/3", "2/3", 0.25], ["Gd", "2a", 0, 0, 0], ["O", "4f", "1/3", "2/3", 0.5808]], "relaxed_in": "r²SCAN", "before_relaxation": {"source": "a guess, made by putting other elements into another crystal's structure, with its cell estimated from like compounds, by learned potentials and a fit to DFT's volumes", "space_group": "P6_3/mmc", "cell": {"a": 3.643, "c": 13.907}, "sites": [["Fr", "2c", "1/3", "2/3", 0.25], ["Gd", "2a", 0, 0, 0], ["O", "4f", "1/3", "2/3", 0.5834]]}}, "notes_on_the_results": {"notes": ["Through its 6 O, Gd shares edges with 6 Gd. That count leaves out Fr.", "The formation energy is relative to bcc Fr (a calculated form, as the solid has never been made), ferromagnetic hcp Gd and O₂ molecules.", "Another structure of this formula, one built by analogy with a form of RbGdO₂, in space group R-3m, lies 4 meV per atom above the crystal, which counts as a tie, and has nearly the same volume.", "The relaxed crystal is itself among the listed phases, one built by analogy with a form of CsGdO₂."]}, "run_times": {"relaxation_and_ground_state": ["r²SCAN single point, 9 runs (spin-polarised): from 27 s (8 atoms, 72 k-points, light settings) to 1.7 min (16 atoms, 36 k-points, light settings) on 4 vCPUs (Intel Xeon), summing to 7.9 min.", "r²SCAN single point, 3 runs (spin-polarised): from 26 s (16 atoms, 150 k-points) to 60 s (32 atoms, 24 k-points, light settings) on 16 vCPUs (Intel Xeon), summing to 2.4 min.", "r²SCAN relaxation (8 atoms, 98 k-points, spin-polarised, 6 steps): 99 s on 4 vCPUs (Intel Xeon).", "r²SCAN single point with band energies, 2 runs (16 atoms, 150 k-points, spin-polarised): 26 s (bands at 15 k-points) and 46 s (bands at 56 k-points) on 16 vCPUs.", "r²SCAN single point with band energies (16 atoms, 24 k-points, bands at 11 k-points, spin-polarised): 79 s on 4 vCPUs (Intel Xeon).", "r²SCAN+SOC single point with band energies (16 atoms, 24 k-points, bands at 11 k-points): 8.2 min on 16 vCPUs (Intel Xeon).", "Together these used 3.9 vCPU-hours."]}}